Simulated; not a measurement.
{"formula": "CsBeF3", "space_group": "Pnma", "property": "orbital make-up of the electronic states", "method": {"name": "r²SCAN, with Löwdin's projections of the states", "program": "our DFT code", "known_error": "In our tests on 61 crystals, our DFT code and VASP agreed within 0.05 eV on a centre and 1 point on a share nine times in ten, but another choice of orbitals often changes a share by 10 to 60% of itself, and typically moves a centre by 0.1 eV, or by 0.3 for an early metal's d and 0.7 for a metal's p."}, "notes": ["Our DFT code projects the states on free atoms' orbitals, made orthogonal by Löwdin's method, and our own script averages over energy, so counts and shares are approximate.", "A shell's centre is the mean energy of the middle 80% of its filled states, over all its element's atoms, and its marks are the means around their 10% and 90% points. Its count includes its share of the bonds, so a formally empty shell has one too.", "What a shell has below the lowest energy that is counted, as in the 2s bands of N, O and F, is left out, so its count can be short.", "Energies are from the valence-band top, and states are counted down to −12 eV, or −17 for Cs 5p. A shell may have gaps between its marks, so its centre is a mean and needn't be a level. Weight in a distant band can pull a mark far out, and the centre too.", "The shares of the highest filled and the lowest empty state are means over any states that are degenerate with them. Those within 0.3 eV can differ, since a flatter band nearby can outweigh that state.", "The empty d shell of Cs isn't projected on, so the other atoms' shares take in part of that weight.", "These states are calculated without spin–orbit coupling, which would split Cs 5p.", "The remaining notes are on the crystal's structure and ground state.", "The gap of a halide in r²SCAN is typically 25 to 35% too narrow, by our tests."], "caution": "Some of these results are doubtful; see the notes after them.", "structure": {"cell": {"a": 4.823, "b": 6.047, "c": 12.523}, "sites": [["Cs", "4c", 0.2336, 0.25, 0.105], ["Be", "4c", 0.3192, 0.25, 0.8203], ["F", "4c", 0.1411, 0.25, 0.7135], ["F", "8d", 0.2366, 0.5392, 0.382]], "relaxed_in": "r²SCAN", "starting_structure": "a measured one from the Crystallography Open Database"}, "values": {"filled_shells": {"Cs 5p": {"electrons_per_atom": 5.9, "centre_eV": -4.14, "lower_mark_eV": -4.4, "upper_mark_eV": -2.8}, "F 2p": {"electrons_per_atom": 5.7, "centre_eV": -1.35, "lower_mark_eV": -3.7, "upper_mark_eV": -0.2}}, "shares_within_0.3_eV_of_the_valence_band_top_percent": {"F 2p": 96, "the rest": 4}, "shares_within_0.3_eV_of_the_conduction_band_bottom_percent": {"F 2p": 1, "the rest": 99}, "shares_of_the_highest_filled_state_percent": {"F 2p": 94, "the rest": 6}, "shares_of_the_lowest_empty_state_percent": {"the rest": 100}}, "ground_state": {"method": "r²SCAN", "program": "our DFT code", "energy_above_hull_meV_per_atom": 0, "magnetic_order": "none"}, "notes_on_the_results": {"notes": ["The highest energy at which Cs 5p holds most of the states is −3.90 eV, with no empty range between that and the next filled states.", "The rest of the states lies in shells that aren't named, such as most elements' outer s, or in no orbital, as between the atoms. At the conduction-band bottom it is so large that the named shells are a poor description. Most metals' empty p shells aren't projected on, so their neighbours' counts and shares take in part of that weight."]}, "run_times": {"this_property": ["Our DFT code, r²SCAN single point with density of states (20 atoms, 60 k-points, 540-point k-mesh for the density of states): 24 s on 16 vCPUs (AMD EPYC)."]}}